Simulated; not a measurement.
{"formula": "Rb7ZrP4", "space_group": "Pmn2_1", "property": "relaxed structure and formation energy", "method": {"name": "r²SCAN+rVV10", "program": "dft"}, "notes": ["A learned potential took the relaxation's first steps, and DFT finished it. No distortion of lower symmetry was looked for, except any that an order of spins or orbitals brings, so the crystal may be unstable against one.", "The hull is built from a list of measured and predicted phases of these elements, in the same method. Most of those were relaxed by a learned potential and then loosely by DFT, which in a few left the potential's cell as it was.", "In our tests the cohesive energies of 22 transition metals missed by 0.4 eV per atom on average, and a compound carries its elements' errors in proportion.", "The states at the Fermi level are averaged over about 0.1 eV.", "A label such as Rb1 counts that element's sites, in the structure's order.", "Our list of phases has no other structure of this formula, so none was compared."], "caution": "Some of these results are doubtful; see the notes after them.", "structure": {"cell": {"a": 10.304, "b": 9.471, "c": 8.468}, "sites": [["Rb", "2a", 0, 0.0394, 0], ["Rb", "2a", 0, 0.3467, 0.2023], ["Rb", "2a", 0, 0.9147, 0.4595], ["Rb", "4b", 0.2069, 0.5401, 0.4823], ["Rb", "4b", 0.2108, 0.1676, 0.6578], ["Zr", "2a", 0, 0.6811, 0.8608], ["P", "2a", 0, 0.4198, 0.7819], ["P", "2a", 0, 0.6876, 0.1593], ["P", "4b", 0.2049, 0.8125, 0.7656]], "relaxed_in": "r²SCAN+rVV10", "before_relaxation": {"source": "a guess, made by putting other elements into another crystal's structure, and relaxing or resizing it with learned potentials", "space_group": "Pmn2_1", "cell": {"a": 10.49, "b": 9.423, "c": 8.519}, "sites": [["Rb", "2a", 0, 0.0386, 0], ["Rb", "2a", 0, 0.3433, 0.2131], ["Rb", "2a", 0, 0.9056, 0.4713], ["Rb", "4b", 0.2099, 0.5378, 0.4934], ["Rb", "4b", 0.2136, 0.1678, 0.6606], ["Zr", "2a", 0, 0.6774, 0.8671], ["P", "2a", 0, 0.4126, 0.7898], ["P", "2a", 0, 0.6839, 0.1673], ["P", "4b", 0.2036, 0.81, 0.773]]}}, "values": {"formation_energy_eV_per_atom": -0.564, "energy_above_hull_meV_per_atom": 0, "cohesive_energy_eV_per_atom": 2.73, "band_gap_eV": 0.0, "states_at_fermi_level_per_eV_per_atom": 0.79, "unenhanced_sommerfeld_coefficient_mJ_per_K2_per_mol_of_atoms": 1.87, "density_g_per_cm3": 3.27, "volume_Å3_per_atom": 34.43, "magnetic_order": "ferromagnetic", "kind_of_order_is_decided_in_this_method": false, "net_moment_μB_per_formula_unit": 1.0, "dimensions_of_bonding": 3, "is_polar": true, "nearest_neighbours_Å": {"Zr–P": 2.53, "Rb–P": 3.25, "Rb–Rb": 3.38}, "neighbours": {"Rb1": "6 Rb (1 at 3.38 and 5 at 3.81 to 4.07 Å), 1 Zr at 3.59 Å and 6 P at 3.59 to 4.05 Å [RbP₆ octahedron, uneven bonds, angles 70 to 106°]", "Rb2": "4 P (1 at 3.25, 2 at 3.44 and 1 at 3.63 Å) and 1 Rb at 3.38 Å [RbP₄, with angles of 73, 104, 117 and 124°]", "Rb3": "3 P (1 at 3.33 and 2 at 3.48 Å), 7 Rb at 3.64 to 4.14 Å and 1 Zr at 4.05 Å", "Rb4": "6 P at 3.48 to 4.00 Å, 4 Rb at 3.68 to 3.99 Å and 1 Zr at 3.82 Å", "Rb5": "4 P at 3.28 to 3.49 Å and 4 Rb at 3.64 to 3.83 Å", "Zr": "4 P (1 at 2.53, 1 at 2.56 and 2 at 2.58 Å) and 1 Rb at 3.59 Å [ZrP₄ tetrahedron, angles 107 to 113°]", "P1 and P3": "1 Zr at 2.56 to 2.58 Å and 8 Rb at 3.40 to 4.05 Å", "P2": "1 Zr at 2.53 Å and 9 Rb at 3.25 to 4.00 Å"}, "lowest_mixture_of_other_formulas": [{"formula": "Rb3P", "space_group": "P6_3/mmc", "share_of_atoms": 0.619, "formation_energy_eV_per_atom": -0.301, "structure_is_by_analogy": true}, {"formula": "Rb5P4", "space_group": "C2/m", "share_of_atoms": 0.214, "formation_energy_eV_per_atom": -0.521, "structure_is_by_analogy": true}, {"formula": "ZrP", "space_group": "P6_3/mmc", "share_of_atoms": 0.167, "formation_energy_eV_per_atom": -1.574, "structure_is_from": "the Materials Project"}], "energy_above_that_mixture_meV_per_atom": -3}, "notes_on_the_results": {"notes": ["The formation energy is relative to bcc Rb, ω-Zr (lower in r²SCAN+rVV10 than its usual form) and black P (measured enthalpies usually start from red P or else from white P, which lies higher).", "The relaxed crystal is itself among the listed phases, one built by analogy with a form of Rb₇NbAs₄.", "The magnetic order is undecided, since the lowest states are too close to rank with confidence. DFT often gives a metal weak moments that the real one lacks, so this one's may not be real.", "Its Fermi level lies about 0.2 eV below a gap of about 1.4 eV, with 2 holes between them for every 24 atoms."], "on_the_method": {"known_error": "On compounds with a large volume per atom in our tests, it missed measured formation enthalpies by 0.06 eV per atom and volumes by 1.7% on average. Its competing phases and elements may have used any of our builds. Put on one zero, their energies agreed within 0.13 meV per atom in nine of ten, but about one magnetic run in fifty ended in another state."}}, "run_times": {"relaxation_and_ground_state": ["The learned potential PET-MAD, first guess at the structure, which DFT may not use (24 atoms): 12 s on 4 vCPUs (AMD EPYC).", "r²SCAN+rVV10 single point, 13 runs: from 14 s (24 atoms, 54 k-points, light settings) to 1.8 min (48 atoms, 54 k-points, spin-polarised) on 16 vCPUs, summing to 12 min.", "r²SCAN+rVV10 relaxation (24 atoms, 54 k-points, spin-polarised, 6 steps): 96 s on 16 vCPUs (Intel Xeon).", "r²SCAN+rVV10 single point with band energies, 2 runs (24 atoms, 108 k-points, spin-polarised): 2.1 min (bands at 63 k-points) and 3.8 min (bands at 28 k-points) on 16 vCPUs (Intel Xeon).", "Together these used 5.2 vCPU-hours."]}}